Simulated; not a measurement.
{"material": "amorphous SiO₂/largely crystalline HfO₂ with an oxide layer of 75% Ca and 25% W", "family": "dipole layers between amorphous silica and largely crystalline hafnia", "design": {"dopant": "W", "codopant": "Ca", "share": 75}, "added_cations_1e14_per_cm2": {"Ca": 5.44, "W": 1.81}, "method": "Learned potentials made this structure. NEP89 quenched the two films, and PET-MAD relaxed them, and then, with every mass set to 25 u, melted the middle of the stack at 5000 K, held it at 3200 K for 4.5 ps, cooled it to 1400 K in 9 ps and then to 100 K, and relaxed it. r²SCAN at 500 eV (PAW, Γ point, dipole correction) then relaxed it for up to 12 steps, towards 0.12 eV/Å. Atoms tagged 0 stayed where the potentials put them, and those tagged 2 moved as one body. The undoped stacks' and crystalline oxides' values were calculated beforehand in the DFT code, with the same PAW files. A threshold shift is the vacuum step of a blank, which is the same stack with a layer of HfO₂, less this stack's.", "check_against_measurements": "This method missed its check: for six elements, differences between mean shifts were 0.32 V off, where 0.25 was allowed and predicting no change gives 0.44. That supports a large change's direction, and not its size. The other quantities are unchecked. No measured shift was compared for Ca. No measured shift was compared for W.", "limits": "There is no silicon channel, gate metal or fixed charge, and the layer was put at the interface by hand. The potentials have no explicit long-range electrostatics. PET-MAD's energies favour large dipoles more than r²SCAN's do, so it probably exaggerates differences between layers. The slab's free faces can set its gap. The melt's height is fixed by an assumed volume for each oxide, which the added thickness mostly repeats.", "note": "This is one small glass. Its step scatters from glass to glass by 0.6 to 1.2 V, depending on the layer, so only the mean of many is a prediction. A state's shares are as the DFT code divides it among the atoms, and another division would give other shares.", "zero_of_the_shifts": "The blank only adds HfO₂ to HfO₂, which should shift nothing, yet its vacuum step lies 0.26 ± 0.05 V from that of the stack with no layer, for an unknown cause. So the zero of these shifts is unsure by about that much, and those from the blank were mostly more negative than the measured ones.", "threshold_shift_of_all_cells_V": {"mean": -0.67, "standard_error": 0.084, "cells": 128, "mean_from_the_stack_with_no_layer": -0.406}, "r2SCAN": {"vacuum_step_hafnia_less_silica_eV": -0.354, "slab_gap_eV": 3.161, "highest_filled_state_shares": {"Si": 0.0, "O": 0.95, "Hf": 0.04, "Ca": 0.0, "W": 0.0}, "lowest_empty_state_shares": {"Si": 0.01, "O": 0.36, "Hf": 0.06, "Ca": 0.02, "W": 0.56}, "threshold_shift_V": -1.562, "largest_force_left_eV_per_angstrom": 0.074, "dopants": {"Ca": {"effective_coordination_number": 5.46, "oxygen_bond_angstrom": 2.391, "share_of_its_oxygens_on_Si": 0.42, "share_of_its_oxygens_on_Hf": 0.65}, "W": {"effective_coordination_number": 4.18, "oxygen_bond_angstrom": 1.817, "share_of_its_oxygens_on_Si": 0.11, "share_of_its_oxygens_on_Hf": 0.67}}, "Si_O_Si_bridges": 43, "oxygens_on_one_Si": 10, "O_O_bonds": 0}, "structure_from_the_learned_potentials": {"cell_angstrom": [10.5, 10.5, 29.0], "elements": "Si Si O O Si O Si O O O O O Si O O O Si O O O O Si O O Si O O O O O Si O O O O O O Si O O Si O O O Si O O O O O O Si O Si O O O Si O Si Si O Si Si Si Si Si O Si O Si O O O O Hf O Hf O O Hf O O Hf Hf Hf O Hf Hf O Hf O O O O O O O O Hf Hf O O O Hf Hf O Hf O O O O O Hf O O Hf Hf O O O Hf O O O O O Hf O O O Hf Hf O O O O Hf Hf Hf O O O O Ca O O Ca W W O O Ca Ca O Ca O O O O O Ca O O", "tags": "11101100101010010100111100111001100011101110011100100000011110100000011022212222111112112111122221212221221222112112221111211121112221221121212111111111111111111111", "positions_angstrom": [[8.918, 8.926, 11.306], [8.402, 4.687, 10.234], [9.287, 7.926, 10.047], [8.092, 8.083, 7.851], [0.087, 2.604, 9.189], [8.69, 7.918, 12.574], [3.524, 4.917, 7.876], [3.116, 3.634, 6.932], [1.886, 9.734, 10.33], [4.098, 6.416, 5.385], [1.753, 4.696, 11.668], [0.769, 2.7, 5.956], [3.9, 6.504, 14.356], [2.774, 8.664, 6.355], [2.64, 6.227, 7.518], [7.727, 1.589, 9.756], [5.498, 5.743, 6.017], [9.876, 3.765, 10.199], [1.29, 6.825, 5.429], [4.812, 10.078, 5.949], [4.212, 8.351, 10.497], [3.189, 4.529, 10.981], [8.893, 5.709, 11.484], [3.983, 0.453, 10.914], [6.309, 0.128, 6.143], [5.06, 5.32, 7.524], [10.204, 5.785, 14.481], [4.191, 7.518, 13.062], [3.157, 4.484, 9.369], [6.863, 2.955, 7.586], [2.055, 2.389, 6.912], [5.174, 2.067, 9.331], [1.196, 7.169, 16.307], [10.346, 6.828, 7.77], [1.585, 2.335, 8.47], [8.13, 5.674, 8.864], [1.333, 1.03, 12.445], [7.633, 1.197, 11.362], [6.088, 1.636, 11.832], [6.619, 6.899, 5.961], [0.859, 0.188, 11.156], [0.106, 1.311, 10.202], [6.415, 7.09, 11.579], [3.594, 10.123, 8.384], [2.75, 7.057, 6.124], [7.088, 4.056, 10.814], [4.259, 5.726, 11.272], [7.773, 10.041, 11.211], [6.418, 1.572, 5.384], [9.166, 7.465, 5.529], [4.017, 7.516, 15.659], [3.431, 10.082, 6.778], [10.021, 4.987, 6.018], [7.791, 7.989, 6.244], [2.642, 0.963, 6.414], [6.151, 4.342, 5.41], [6.517, 0.387, 7.728], [4.777, 7.236, 11.582], [1.208, 4.438, 16.166], [3.475, 9.738, 9.976], [4.78, 1.844, 10.877], [9.66, 3.036, 7.939], [7.764, 6.59, 12.378], [9.029, 7.041, 8.69], [10.364, 6.546, 6.159], [6.956, 3.012, 5.953], [6.589, 1.735, 8.614], [8.534, 3.008, 5.557], [9.867, 3.431, 6.364], [9.462, 2.195, 17.568], [1.083, 5.811, 15.364], [7.341, 9.453, 5.69], [6.092, 7.352, 23.61], [8.484, 9.101, 21.603], [3.284, 0.351, 23.558], [2.509, 8.818, 16.148], [5.762, 2.102, 21.799], [9.901, 0.348, 22.088], [6.091, 0.352, 23.61], [3.234, 9.103, 21.601], [8.735, 1.905, 15.739], [7.083, 0.903, 16.361], [2.042, 0.371, 19.72], [2.98, 9.148, 19.527], [8.361, 2.149, 19.486], [7.235, 9.101, 23.188], [7.44, 5.764, 13.693], [0.32, 3.93, 17.943], [4.65, 7.352, 22.084], [3.08, 1.823, 14.305], [0.34, 7.336, 18.368], [0.183, 2.013, 14.699], [1.589, 8.949, 17.934], [5.762, 5.601, 21.798], [3.234, 2.103, 21.601], [0.842, 0.348, 23.614], [3.234, 5.605, 21.601], [1.982, 9.513, 14.271], [8.532, 3.853, 23.562], [8.356, 9.097, 19.49], [1.987, 5.599, 23.188], [6.091, 3.853, 23.612], [0.512, 9.1, 21.8], [1.677, 2.611, 18.421], [7.236, 5.601, 23.189], [1.987, 2.099, 23.188], [4.718, 5.154, 14.366], [7.236, 2.101, 23.189], [0.842, 3.85, 23.616], [3.282, 3.851, 23.556], [7.198, 0.354, 19.117], [4.013, 3.879, 19.927], [8.483, 2.103, 21.604], [5.47, 7.364, 17.832], [1.301, 5.423, 18.749], [3.283, 7.352, 23.56], [9.899, 7.349, 22.089], [4.65, 3.853, 22.084], [9.493, 8.916, 17.904], [8.336, 7.764, 15.471], [9.693, 3.715, 19.806], [3.12, 5.755, 19.532], [0.511, 5.6, 21.802], [6.773, 9.594, 14.111], [9.502, 5.666, 17.424], [6.936, 7.678, 19.158], [0.511, 2.1, 21.803], [5.609, 0.266, 17.941], [4.515, 1.901, 17.77], [9.577, 0.366, 19.978], [0.843, 7.349, 23.613], [1.988, 9.098, 23.187], [9.899, 3.849, 22.089], [9.587, 7.377, 19.965], [8.532, 7.352, 23.563], [8.533, 0.35, 23.561], [4.576, 0.261, 19.853], [8.288, 5.711, 15.69], [4.651, 0.353, 22.085], [3.267, 1.99, 19.432], [5.762, 9.102, 21.798], [6.436, 9.046, 16.921], [8.483, 5.604, 21.603], [4.409, 7.419, 19.847], [5.486, 3.959, 17.298], [3.995, 3.148, 11.478], [8.62, 1.872, 12.4], [0.574, 6.55, 12.488], [7.683, 9.435, 15.536], [1.678, 0.876, 14.51], [2.238, 6.178, 14.215], [7.957, 3.697, 15.447], [0.471, 0.419, 18.152], [8.006, 5.554, 19.342], [6.719, 5.968, 16.952], [6.012, 4.004, 12.889], [7.033, 3.435, 18.906], [9.219, 10.427, 15.293], [1.853, 7.471, 19.822], [4.212, 5.763, 17.875], [10.32, 9.592, 11.711], [0.02, 2.992, 12.475], [1.907, 0.42, 16.288], [4.111, 9.196, 17.714]]}, "structure_after_r2SCAN": {"cell_angstrom": [10.5, 10.5, 29.0], "elements": "Si Si O O Si O Si O O O O O Si O O O Si O O O O Si O O Si O O O O O Si O O O O O O Si O O Si O O O Si O O O O O O Si O Si O O O Si O Si Si O Si Si Si Si Si O Si O Si O O O O Hf O Hf O O Hf O O Hf Hf Hf O Hf Hf O Hf O O O O O O O O Hf Hf O O O Hf Hf O Hf O O O O O Hf O O Hf Hf O O O Hf O O O O O Hf O O O Hf Hf O O O O Hf Hf Hf O O O O Ca O O Ca W W O O Ca Ca O Ca O O O O O Ca O O", "tags": "11101100101010010100111100111001100011101110011100100000011110100000011022212222111112112111122221212221221222112112221111211121112221221121212111111111111111111111", "positions_angstrom": [[8.986, 8.987, 11.239], [8.459, 4.651, 10.188], [9.384, 7.986, 9.982], [8.092, 8.083, 7.851], [0.08, 2.546, 9.159], [8.707, 7.93, 12.428], [3.524, 4.917, 7.876], [3.116, 3.634, 6.932], [1.9, 9.707, 10.28], [4.098, 6.416, 5.385], [1.781, 4.704, 11.572], [0.769, 2.7, 5.956], [4.048, 6.424, 14.155], [2.774, 8.664, 6.355], [2.64, 6.227, 7.518], [7.741, 1.649, 9.747], [5.498, 5.743, 6.017], [9.912, 3.703, 10.189], [1.29, 6.825, 5.429], [4.812, 10.078, 5.949], [4.234, 8.34, 10.401], [3.237, 4.511, 10.94], [8.998, 5.742, 11.333], [4.005, 0.431, 10.92], [6.309, 0.128, 6.143], [5.06, 5.32, 7.524], [10.318, 5.727, 13.993], [4.513, 7.444, 12.937], [3.16, 4.431, 9.336], [6.863, 2.955, 7.586], [2.055, 2.389, 6.912], [5.178, 2.045, 9.332], [1.206, 7.181, 15.833], [10.346, 6.828, 7.77], [1.585, 2.335, 8.47], [8.13, 5.674, 8.864], [1.38, 1.209, 12.172], [7.676, 1.252, 11.356], [6.117, 1.619, 11.818], [6.619, 6.899, 5.961], [0.862, 0.211, 11.031], [-0.004, 1.153, 9.996], [6.526, 7.111, 11.202], [3.594, 10.123, 8.384], [2.75, 7.057, 6.124], [7.17, 4.046, 10.834], [4.286, 5.737, 11.136], [7.87, 10.119, 11.146], [6.418, 1.572, 5.384], [9.166, 7.465, 5.529], [4.103, 7.488, 15.411], [3.431, 10.082, 6.778], [10.021, 4.987, 6.018], [7.791, 7.989, 6.244], [2.642, 0.963, 6.414], [6.151, 4.342, 5.41], [6.517, 0.387, 7.728], [4.9, 7.208, 11.398], [1.272, 4.433, 15.722], [3.492, 9.736, 9.962], [4.791, 1.829, 10.885], [9.66, 3.036, 7.939], [7.795, 6.621, 12.12], [9.029, 7.041, 8.69], [10.364, 6.546, 6.159], [6.956, 3.012, 5.953], [6.589, 1.735, 8.614], [8.534, 3.008, 5.557], [9.867, 3.431, 6.364], [9.428, 2.222, 17.038], [1.167, 5.803, 14.926], [7.341, 9.453, 5.69], [6.081, 7.383, 23.106], [8.473, 9.132, 21.098], [3.273, 0.382, 23.053], [2.563, 8.824, 15.723], [5.752, 2.133, 21.295], [9.89, 0.379, 21.584], [6.08, 0.383, 23.106], [3.224, 9.133, 21.096], [8.718, 1.889, 15.188], [7.073, 0.918, 15.83], [2.043, 0.398, 19.227], [2.966, 9.18, 19.045], [8.346, 2.177, 18.973], [7.225, 9.132, 22.683], [7.364, 5.834, 13.412], [0.316, 3.922, 17.481], [4.639, 7.382, 21.579], [3.253, 1.896, 13.987], [0.345, 7.347, 17.894], [0.319, 2.029, 14.453], [1.583, 8.968, 17.446], [5.752, 5.632, 21.294], [3.223, 2.134, 21.097], [0.831, 0.379, 23.109], [3.223, 5.636, 21.097], [2.103, 9.599, 13.857], [8.521, 3.883, 23.058], [8.354, 9.131, 18.989], [1.977, 5.63, 22.684], [6.08, 3.884, 23.108], [0.501, 9.131, 21.296], [1.668, 2.611, 17.935], [7.226, 5.632, 22.684], [1.976, 2.13, 22.684], [4.806, 5.041, 14.323], [7.226, 2.131, 22.684], [0.831, 3.88, 23.112], [3.272, 3.882, 23.052], [7.2, 0.391, 18.603], [3.999, 3.897, 19.435], [8.473, 2.133, 21.1], [5.443, 7.39, 17.404], [1.302, 5.428, 18.267], [3.273, 7.383, 23.055], [9.889, 7.38, 21.584], [4.64, 3.883, 21.58], [9.488, 8.944, 17.403], [8.389, 7.756, 15.088], [9.686, 3.742, 19.302], [3.107, 5.764, 19.046], [0.501, 5.63, 21.297], [6.749, 9.511, 13.694], [9.53, 5.672, 16.968], [6.937, 7.713, 18.701], [0.5, 2.131, 21.299], [5.602, 0.311, 17.45], [4.516, 1.937, 17.264], [9.574, 0.396, 19.469], [0.833, 7.38, 23.109], [1.978, 9.129, 22.683], [9.889, 3.88, 21.585], [9.577, 7.409, 19.462], [8.522, 7.383, 23.059], [8.522, 0.381, 23.057], [4.582, 0.305, 19.349], [8.286, 5.733, 15.332], [4.64, 0.384, 21.581], [3.276, 2.021, 18.931], [5.751, 9.133, 21.293], [6.461, 9.067, 16.49], [8.473, 5.634, 21.099], [4.398, 7.45, 19.344], [5.432, 4.002, 16.722], [4.025, 3.144, 11.455], [8.609, 1.94, 12.467], [0.652, 6.689, 12.117], [7.698, 9.419, 15.107], [1.84, 0.957, 14.188], [2.399, 6.19, 13.863], [7.925, 3.71, 14.902], [0.464, 0.448, 17.67], [7.984, 5.577, 18.866], [6.754, 5.984, 16.556], [6.272, 3.859, 12.971], [7.031, 3.453, 18.37], [9.213, 10.424, 14.8], [1.846, 7.492, 19.332], [4.229, 5.765, 17.419], [10.386, 9.615, 11.705], [0.082, 3.274, 12.496], [2.08, 0.428, 15.927], [4.117, 9.246, 17.247]]}, "run_times": ["melt and quench of 2 cells with the learned potential PET-MAD, 64 runs (164 atoms): 2,000 to 4,723 s each on 4 vCPUs (AMD EPYC, Intel Xeon).", "r²SCAN relaxation, 128 runs (164 atoms): 108 to 701 s each on 16 vCPUs (AMD EPYC, Intel Xeon).", "HSE06 single point, 4 runs (164 atoms): 412 to 460 s each on 16 vCPUs (AMD EPYC)."]}